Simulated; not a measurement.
{"formula": "SeICl", "space_group": "P1", "property": "refractive index and optical absorption", "method": {"name": "r²SCAN+rVV10 by independent particles, moved to HSE06's gap, without excitons, local fields, phonons or spin–orbit coupling", "program": "dft", "known_error": "In our tests on 54 crystals with direct gaps over 1.2 eV, it missed the refractive index measured below the gap by 3% on average, while Abbe numbers were about a quarter too high, and absorption near the edge was often only half the measured."}, "notes": ["Local fields would lower the index and the absorption most for light polarised perpendicular to its chains. If p, d or f levels of I form a band edge, spin–orbit coupling mixes them, which can brighten a weak or forbidden transition, though not one that parity forbids, and can shrink the spread between polarisations.", "The onsets share the error of HSE06's gap. In our tests on 150 semiconductors to which it gave 1 to 4 eV, HSE06 missed the measured gap by 0.3 eV on average, and was up to about 1 eV too narrow in ionic ones.", "Coordinates of k are in the reciprocal axes of the conventional cell."], "caution": "Some of these results are doubtful; see the notes after them.", "values": {"refractive_index_at_long_wavelengths": 2.41, "electronic_permittivity": 5.83, "refractive_index_at_589_nm": 2.74, "refractive_index_at_589_nm_by_polarisation": {"at 36° from c": 2.27, "at 34° from a": 2.76, "at 28° from b": 3.13}, "birefringence_at_long_wavelengths": 0.559, "birefringence_at_589_nm": 0.861, "abbe_number": null, "onset_of_direct_absorption_at_1_per_μm_eV": 1.87, "onset_above_band_gap_eV": 0.13, "onset_of_direct_absorption_at_10_per_μm_eV": 2.61, "direct_absorption_at_589_nm_per_μm": 4.6, "efficiency_of_an_ideal_solar_cell_0.5_μm_thick_by_direct_absorption_percent": 23.0}, "structure": {"cell": {"a": 5.619, "b": 6.479, "c": 5.993, "alpha": 81.5, "beta": 86.54, "gamma": 86.28}, "sites": [["Se", "1a", 0, 0, 0], ["Se", "1a", 0.1476, 0.3192, 0.0653], ["I", "1a", 0.239, 0.5446, 0.6745], ["I", "1a", 0.7592, 0.5326, 0.1685], ["Cl", "1a", 0.3658, 0.811, 0.2798], ["Cl", "1a", 0.7169, 0.1221, 0.769]], "relaxed_in": "r²SCAN+rVV10", "starting_structure": "a calculated one from the Open Quantum Materials Database"}, "ground_state": {"method": "r²SCAN+rVV10", "program": "dft", "energy_above_hull_meV_per_atom": 50, "magnetic_order": "none"}, "notes_on_the_results": {"notes": ["Every transition is moved up by 0.68 eV, which makes the least direct gap 1.87 eV, as in HSE06. The band gap in HSE06 is 1.74 eV, and without phonons nothing is absorbed between the two.", "The transition across r²SCAN+rVV10's least direct gap, at a point near k = (0.14, −0.41, 0.14), is weak: its Kane energy 2|p|²/m is 0.27 eV, as a mean over polarisations. The first transition at that point whose mean Kane energy is 1 eV or more lies 1.12 eV higher.", "Some polarisation reaches 1 per μm at 1.87 eV, and at 2.35 eV all of them do, a spread of 0.49 eV. The first polarisation lies at 46° from c and the last at 46° from c, 90° apart.", "Up to 9 eV, the mean ε₂, smoothed by 0.1 eV, has peaks of 5.2 at 3.1 eV, 8.3 at 4.1 eV and 4.5 at 8.1 eV.", "Light of 589 nm lies above the direct gap, so the index there is the real part of a complex one, which we haven't tested and which can change fast with the wavelength. The mean index rises by 0.1292 from 656 to 486 nm, for an Abbe number of 13.4, which doesn't count, since the crystal absorbs at or near those wavelengths.", "Sunlight (AM1.5G) offers 21.5 mA/cm² above the band gap of 1.74 eV, of which a film 500 nm thick on a mirror, with no reflection at its front, absorbs 17.5 by direct transitions. With only the radiative loss of a perfect absorber with that gap, a film's efficiency would be 23.0%.", "The remaining notes are on the crystal's structure and ground state.", "At its size, the gap in r²SCAN+rVV10 is typically 20 to 40% too narrow, by our tests, and can be under half the real one."]}, "run_times": {"this_property": ["HSE06 single point with band energies (6 atoms, 80 k-points, bands at 5 k-points): 39 s on 16 vCPUs (Intel Xeon).", "r²SCAN+rVV10 single point with independent-particle optics (6 atoms, 80 k-points, 78 bands, k·p interpolation between the k-points): 71 s on 4 vCPUs (Intel Xeon).", "r²SCAN+rVV10 single point with independent-particle optics (6 atoms, 80 k-points, 1 k-point for the optics, 11 empty bands): 56 s on 4 vCPUs (Intel Xeon).", "Together these used 19 vCPU-minutes."]}}